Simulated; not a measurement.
{"formula": "Li3TaO4", "space_group": "C2/c", "property": "vacancy", "of": {"defect": "Ta vacancy", "charge": 0}, "method": {"name": "r²SCAN supercell, relaxed in a fixed cell", "program": "dft", "known_error": "In 25 pure metals the vacancy's energy was 0.3 eV from the measured one on average and up to 1.1 eV off, and five vacancies other than O's in compounds with a gap were 0.2 to 1.1 eV too low; no alloy or metallic compound was checked, and of magnetic compounds only two oxides, whose O vacancies were 0.3 and 0.9 eV too high."}, "notes": ["It is in a supercell of 128 atoms that repeats every 9.3 Å.", "In the compound the chemical potential of Ta is at most its element's, and wherever it is lower, the vacancy costs less by as much.", "Only the neutral defect was calculated, though in a crystal with a gap a charged one may cost less.", "The values leave out spin–orbit coupling.", "The remaining notes are on the crystal's structure and ground state.", "In a wide-gap oxide of Ti, V, Nb, Ta, Mo or W, the gap in r²SCAN is typically 0 to 15% below the measured edge of absorption, by our tests."], "caution": "Some of these results are doubtful; see the notes after them.", "values": {"formation_energy_with_its_atom_put_in_its_element_eV": 14.62, "the_same_with_no_atom_moved_eV": 18.66, "element_as": "bcc Ta (space group Im-3m)", "change_of_net_moment_muB": 1.0}, "structure": {"cell": {"a": 8.478, "b": 8.494, "c": 9.28, "beta": 117.06}, "sites": [["Li", "8f", 0.0413, 0.1023, 0.1251], ["Li", "8f", 0.1809, 0.3767, 0.3637], ["Li", "8f", 0.1869, 0.1186, 0.8862], ["Ta", "8f", 0.0796, 0.3583, 0.6248], ["O", "8f", 0.0578, 0.3904, 0.1126], ["O", "8f", 0.0606, 0.1372, 0.6179], ["O", "8f", 0.1657, 0.3762, 0.8625], ["O", "8f", 0.1956, 0.1249, 0.3678]], "relaxed_in": "r²SCAN", "starting_structure": "a measured one from the Crystallography Open Database"}, "ground_state": {"method": "r²SCAN", "program": "dft", "energy_above_hull_meV_per_atom": 0, "magnetic_order": "none"}, "notes_on_the_results": {"notes": ["Relaxing moves the nearest atoms: 6 O by between 1.19 Å inwards and 0.25 Å outwards. That counts only the distance from the site, and the whole move is up to 1.64 Å. The distances that shorten by 0.4 Å or more, to under 3.6 Å, are 3 Li–O from 2.45 to 2.00 Å, 2 O–O from 2.86 to 1.35 Å, 1 Li–Li from 3.00 to 2.59 Å, 1 Li–Li from 3.34 to 2.85 Å, 1 Li–O from 3.60 to 2.54 Å, 1 O–Ta from 4.73 to 3.26 Å and 8 more, which may include new bonds.", "The crystal's gap in r²SCAN is 5.15 eV, and the vacancy leaves 2.0 electrons in it, about 0.5 eV above the valence band, and 1.0 empty states in it, about 1.3 eV above the valence band. Further filled levels lie up to about 0.3 eV above the valence band.", "Many real oxides, nitrides and halides trap a hole on one or two anions beside a cation's vacancy, and a functional without exact exchange tends to spread it. So such a vacancy's empty levels may lie much deeper in the gap, and nothing here shows that it is a shallow acceptor.", "A learned potential (PET-OMat) gave DFT its first guess. It also pushed the atoms around this vacancy to look for other minima, and the lowest that it reached in that way led DFT to the form that counts. Such a search can miss a still lower one. From the undistorted crystal, DFT reached the same energy. Six further starting structures for DFT had a new bond or two between the vacancy's anions. Those gave no clearly lower form. Also relaxed: the same site from a starting structure with bonded anions, 1.11 eV higher (its largest move is O's 1.62 Å, its shortest new contact is O–O at 1.44 Å and its highest filled level lies about 0.7 eV above the valence band); the same site from a starting structure with bonded anions, 1.65 eV higher (its largest move is O's 1.47 Å, its shortest new contact is O–O at 1.41 Å and its highest filled level lies about 0.7 eV above the valence band); the same site from a starting structure with bonded anions, 1.96 eV higher (its largest move is O's 1.47 Å, its shortest new contact is O–O at 1.42 Å and its highest filled level lies about 0.7 eV above the valence band); the same site from a starting structure with bonded anions, 2.70 eV higher; the same site from a starting structure with bonded anions, 2.88 eV higher; the same site from a starting structure with bonded anions, 4.08 eV higher."]}, "run_times": {"this_property": ["The learned potential PET-OMat, relaxations of a supercell with a vacancy (127 atoms, 1 defect position): 2.2 min on 16 vCPUs (Intel Xeon).", "r²SCAN relaxation in a fixed cell, 17 runs (9 k-points): from 66 s (128 atoms, 6 steps) to 4.5 min (127 atoms, spin-polarised, 12 steps) on 16 vCPUs (AMD EPYC), summing to 48 min.", "r²SCAN single point, 16 runs: from 8 s (32 atoms, 72 k-points) to 2.1 min (127 atoms, 9 k-points, spin-polarised) on 16 vCPUs (AMD EPYC), summing to 23 min.", "r²SCAN single point (32 atoms, 36 k-points): 15 s on 4 vCPUs (AMD EPYC).", "Together these used 20 vCPU-hours.", "Its runs, timed or not, include those on the perfect crystal, but not any shared ones behind its element's energy."]}}